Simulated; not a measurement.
{"formula": "La4Si2O7S3", "space_group": "I4_1/amd", "property": "point defect", "of": {"defect": "Mg on La's site", "site": ["La", "16h", 0, 0.0124, 0.3424]}, "method": {"name": "HSE06 supercell at one k-point, with the atoms held where r²SCAN left them after a search in PBEsol, and corrected for its size", "program": "VASP 6.6.1, with our DFT code for the band gap and the permittivities, and pydefect 0.10.1 for the correction"}, "notes": ["Charges from +1 to −1 were calculated, in a supercell of 64 atoms whose images lie 11.2 Å apart. There, at one mean-value k-point, away from Γ, VASP relaxed twelve defect structures with PBEsol, and then, with r²SCAN, the best at each charge that the defect held. A relaxation stops, often at its first step in the second functional, once it is predicted to gain under 4 meV more in the first or 8 meV in the second, and that gain is counted. One that runs out of steps may have up to 50 meV left. The size correction (after Kumagai and Oba) uses a static permittivity of 17.3 to 18.4 by axis. Of two sites it is on the one that is lowest at a charge of −1, by 0.29 eV in PBEsol. Its other charges were started only there, and on another site its levels may differ.", "This Mg has no valence electron left to give once the defect's charge is −1, so at +1 the further holes are on the host's atoms. Only the nearest neighbours are listed, so longer bonds may be left out.", "The remaining notes are on the crystal's structure and ground state.", "The gap in r²SCAN is typically 20 to 30% too narrow, by our tests."], "caution": "Some of these results are doubtful; see the notes after them.", "structure": {"origin_choice": 2, "cell": {"a": 12.159, "c": 14.443}, "sites": [["La", "16g", 0.1709, 0.4209, 0.875], ["La", "16h", 0, 0.0124, 0.3424], ["Si", "16h", 0, 0.1266, 0.0977], ["O", "8e", 0, 0.25, 0.1435], ["O", "16h", 0, 0.0264, 0.1742], ["O", "32i", 0.1164, 0.11, 0.044], ["S", "4a", 0, 0.75, 0.125], ["S", "4b", 0, 0.25, 0.375], ["S", "16f", 0.3506, 0, 0]], "relaxed_in": "r²SCAN", "starting_structure": "a measured one from the Crystallography Open Database"}, "values": {"host_band_gap_eV": 3.74, "stable_charges": [1, -1], "transition_levels": [{"charges": "+1/-1", "above_valence_band_eV": 1.02, "below_conduction_band_eV": 2.72}]}, "ground_state": {"method": "r²SCAN", "program": "our DFT code", "energy_above_hull_meV_per_atom": 0, "magnetic_order": "none"}, "notes_on_the_results": {"notes": ["VASP then ran HSE06 on four of the defect's structures and on the perfect cell, with the atoms held. Those are the states that were stable in r²SCAN or might become so, and the hybrid hasn't tested any other charge. The valence-band top is the perfect cell's highest level, moved by r²SCAN's step from its k-point to the true top, and the gap of 3.7 eV is HSE06's by our DFT code.", "As the Fermi level rises through the gap, the defect's charge goes from +1 to −1. (+1/−1) lies 1.02 eV above the valence-band top and 2.72 eV below the conduction-band bottom. It takes more than one electron at once (negative U), and there the charge 0 lies 0.54 eV higher.", "Counting from the valence-band top, the study from r²SCAN's energies, in the same gap, has (+1/−1) at 0.89 eV.", "At a charge of −1, it has 2 O at 2.05 to 2.16 Å and 3 S at 2.68 to 2.72 Å, where La had 3 O at 2.44 to 2.56 Å and 3 S at 2.92 Å (of which 1 O is now 3.53 Å away and 1 S is now 3.84 Å away), and lies 0.9 Å off the site. At a charge of +1, it has 3 O at 1.98 to 2.04 Å and 2 S at 2.49 to 3.05 Å, where La had 3 O at 2.44 to 2.56 Å and 3 S at 2.92 Å (of which 1 S is now 3.52 Å away), and lies 0.7 Å off the site, and one S atom has moved 1.4 Å towards the defect's site, and two S have formed a bond of 2.11 Å.", "Much of the conduction-band bottom lies on La, whose 4f levels r²SCAN misplaces, so the defect's levels are less sure than usual. Not every starting structure settled in the search for a distortion that traps a hole at a charge of −1, so a lower state at a charge of 0 may have been missed.", "HSE06 often makes so wide a gap too narrow, by a few tenths of an eV or, in the widest, by over 2 eV, so levels may lie further from one edge or both than is given, and one just inside the true gap may be missed."], "on_the_method": {"known_error": "Only two deep acceptors' levels were checked, which were 0.06 and 0.13 eV deeper than measured."}}, "run_times": {"this_property": ["Our DFT code, r²SCAN single point (64 atoms, 2×2×2 k-mesh): 18 s on 4 vCPUs (AMD EPYC 9R45).", "Our DFT code, HSE06 single point with band energies (64 atoms, 2×2×2 k-mesh, bands at 1 k-point): 7.5 min on 32 vCPUs (Intel Xeon).", "Our DFT code, r²SCAN single point with band energies (64 atoms, 16 k-points, bands at 4 k-points): 15 s on 16 vCPUs (Intel Xeon).", "Our DFT code, r²SCAN DFPT Γ-point phonons, permittivity and Born charges with their ground state (64 atoms, 16 k-points, further k-points of its own for the field's response): 5.3 min on 16 vCPUs (AMD EPYC).", "pydefect, finite-size charge corrections, 27 runs: 2 to 3 s each on 4 vCPUs, summing to 66 s.", "Its runs, timed or not, include those on the perfect crystal, and the semilocal search for the defect's structures."]}}